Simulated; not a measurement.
{"formula": "Pt3Sb2S2", "space_group": "I2_13", "property": "optical response and colour of a metal", "method": {"name": "r²SCAN", "program": "dft", "known_error": "In our tests on 21 metals, its reflectance near 633 nm missed the measured one by 4 percentage points in the median, but by 19 to 28 in copper, TiN and AuAl₂, and in an earlier test by 38 in VN."}, "notes": ["The spectrum is that of independent particles, without local fields or spin–orbit coupling. The free electrons' damping isn't calculated, but taken as 0.1 eV. The transitions between bands are smeared by 0.1 eV, and their lifetimes, which would smooth peaks and dips, are left out.", "A reflectance is a flat surface's at normal incidence, and the colour is that of its mirror reflection in daylight. They and ε are means over polarisations. The film is free-standing and has that mean ε, and the sunlight is AM1.5G. The sphere is far smaller than the wavelength, and a value for a range is a mean over photon energy.", "The lowest plasmon is taken as the first energy at which ε₁ rises through zero with an ε₂ under 2, or under 5 if that zero is sharp. The strongest peak of energy loss can lie far higher. Over 8 eV ε₁ often grazes zero, so the plasmon can be many eV wide, and another zero could have counted. Its energy hasn't been tested against measurement."], "values": {"unscreened_plasma_energy_of_free_electrons_eV": 2.99, "lowest_plasmon_eV": 19.62, "interband_onset_eV": null, "reflectance_percent": {"450 nm": 42, "550 nm": 50, "633 nm": 53, "650 nm": 54}, "permittivity_at_633_nm": {"ε1": -2.2, "ε2": 16}, "interband_ε2": {"0.5 eV": 65, "0.75 eV": 56, "1 eV": 50, "1.25 eV": 28, "1.5 eV": 25, "2 eV": 16, "3 eV": 11, "5 eV": 6.4}, "plasmonic_quality_−ε1/ε2_at_633_nm": 0.14, "colour_CIELAB": {"L*": 76, "a*": 0, "b*": 8, "C*": 8}, "sunlight_absorbed_by_an_opaque_piece_percent": 44, "daylight_through_a_10_nm_film_percent": 31, "absorption_of_a_small_sphere_in_water_um2_per_um3": {"400 to 700 nm": 19, "700 to 1350 nm": 5.2}, "mean_interband_ε2_from_800_to_2500_nm": 44}, "structure": {"cell": {"a": 8.32}, "sites": [["Pt", "12b", 0.3014, 0, 0.25], ["Sb", "8a", 0.0152, 0.0152, 0.0152], ["S", "8a", 0.2785, 0.2785, 0.2785]], "relaxed_in": "r²SCAN", "starting_structure": "a guess, made by putting other elements into another crystal's structure, and relaxing or resizing it with learned potentials"}, "ground_state": {"method": "r²SCAN", "program": "dft", "energy_above_hull_meV_per_atom": 158, "magnetic_order": "none"}, "notes_on_the_results": {"notes": ["The mean ε₁ first rises through zero at 0.31 eV, but with an ε₂ of 60 that is too damped to count as a plasmon. The lowest zero that is sharp, or has little loss, is the plasmon at 19.62 eV.", "Up to 8 eV, the mean ε₂ of the transitions between bands has a local peak of 70 at 0.6 eV. It is already over 1 at 0.3 eV, the lowest energy that is looked at, so no onset is given. A clear window, in which it stays under 1 just above the plasmon, is looked for only where the plasmon lies under 5 eV.", "The absorption of a small sphere of it in water has no strong, clear peak between 0.5 and 5 eV, but rises to 61 μm² per μm³ by 5 eV. The sphere's plasmon needs ε₁ near −3.5 and a small ε₂."]}, "run_times": {"this_property": ["r²SCAN single point with independent-particle optics (14 atoms, 6×6×6 k-mesh, 210 bands, k·p interpolation between the k-points): 3.5 min on 4 vCPUs (Intel Xeon)."]}}